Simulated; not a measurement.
{"formula": "Ca6Mg2P", "space_group": "Fm-3m", "property": "plasma frequency and Fermi velocity", "method": {"name": "r²SCAN", "program": "The DFT code and BoltzTraP2 26.3.1", "known_error": "In our tests on 28 metals, its plasma frequencies missed the measured ones by 13% in the median and were mostly too high, most of all in the magnets Fe and FeSn, at 1.7 and 2.6 times the measured."}, "notes": ["BoltzTraP2 interpolated the bands from 72 irreducible k-points. The sums over the Fermi surface are at 300 K, without spin–orbit coupling. The plasma frequency is Drude's, unscreened. All electrons are taken to have one mean free path λ, which isn't calculated. Correlations that make electrons heavier are left out.", "These are the figures of the magnetic order that is given, and can change much with that order."], "caution": "The crystal's structure or ground state is in some doubt; see the notes after the results.", "structure": {"cell": {"a": 10.866}, "sites": [["Ca", "24e", 0.253, 0, 0], ["Mg", "8c", 0.25, 0.25, 0.25], ["P", "4a", 0, 0, 0]], "relaxed_in": "r²SCAN", "starting_structure": "a calculated one from the Alexandria database"}, "values": {"plasma_frequency_eV": 3.0, "rms_fermi_velocity_1e5_m_per_s": 3.98, "resistivity_times_mean_free_path_1e-16_ohm_m2": 23.4, "spin_polarisation_of_current_percent": -7}, "ground_state": {"method": "r²SCAN", "program": "dft", "energy_above_hull_meV_per_atom": 81, "magnetic_order": "ferromagnetic", "kind_of_order_is_decided_in_this_method": false}, "notes_on_the_results": {"notes": ["The mean plasma frequency is 2.05 eV for the majority spin and 2.19 eV for the minority spin, which add in squares. In these sums the two spins have 0.33 and 0.44 states per eV and atom, with root-mean-square velocities of 4.16 and 3.85 × 10⁵ m/s. With one relaxation time, the current's spin polarisation is 7%, in favour of the minority spin.", "The remaining notes are on the crystal's structure and ground state.", "The magnetic order is undecided, since no order with opposed spins was tried. DFT often gives a metal weak moments that the real one lacks, so this one's may not be real."]}, "run_times": {"this_property": ["r²SCAN single point with band energies, 5 runs (9 atoms, 7×7×7 k-mesh, spin-polarised): from 9 s (bands at 16 k-points) to 23 s (bands at 320 k-points) on 16 vCPUs (AMD EPYC), summing to 76 s.", "BoltzTraP2, band interpolation and Boltzmann transport, 3 runs (9 atoms, 16 bands): from 5 s (16 irreducible k-points) to 5 s (72 irreducible k-points) on 4 vCPUs (AMD EPYC), summing to 15 s.", "Together these used 21 vCPU-minutes."]}}